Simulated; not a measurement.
{"formula": "Ni9GaSn2", "space_group": "P4/mmm", "property": "altermagnetism and spin splitting", "method": {"name": "r²SCAN", "program": "dft", "known_error": "Its classing of a given order agreed with a second analysis for all 137 antiferromagnets in our tests, so it is as sure as the calculated order and structure."}, "notes": ["The values leave out spin–orbit coupling.", "The remaining notes are on the crystal's structure and ground state.", "r²SCAN can give a metal moments that are too large, or that the real one lacks, and can choose the wrong order."], "caution": "The crystal's structure or ground state is in some doubt; see the notes after the results.", "structure": {"cell": {"a": 3.653, "c": 10.851}, "sites": [["Ni", "1a", 0, 0, 0], ["Ni", "2e", 0, 0.5, 0.5], ["Ni", "2g", 0, 0, 0.3288], ["Ni", "4i", 0, 0.5, 0.1551], ["Ga", "1c", 0.5, 0.5, 0], ["Sn", "2h", 0.5, 0.5, 0.3279]], "relaxed_in": "r²SCAN", "starting_structure": "a calculated one from the Alexandria database"}, "values": {"is_altermagnet": false, "largest_spin_moment_within_a_sphere_μB": 0.5}, "ground_state": {"method": "r²SCAN", "program": "dft", "energy_above_hull_meV_per_atom": 9, "magnetic_order": "antiferromagnetic", "kind_of_order_is_decided_in_this_method": false}, "notes_on_the_results": {"notes": ["In the calculated order, spins are parallel out to 7.31 Å, and opposed in all of the Ni4–Ni4 pairs at 7.49 Å and in none of the Ni1–Ni4 pairs at 7.72 Å. An element's sites are numbered as they come in the structure. The real crystal's pattern can be another.", "It isn't an altermagnet, since a translation takes one spin's atoms to the other's, which makes the two spins' bands the same at every k-point. None of the orders that were searched is one.", "The remaining notes are on the crystal's structure and ground state.", "The magnetic order is undecided, since the lowest states are too close to rank with confidence."]}}